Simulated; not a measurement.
{"material": "amorphous SiO₂/largely crystalline HfO₂ with an oxide layer of 50% Ag and 50% Ba", "family": "dipole layers between amorphous silica and largely crystalline hafnia", "design": {"dopant": "Ag", "codopant": "Ba", "share": 50}, "added_cations_1e14_per_cm2": {"Ag": 3.63, "Ba": 3.63}, "method": "Learned potentials made this structure. NEP89 quenched the two films, and PET-MAD relaxed them, and then, with every mass set to 25 u, melted the middle of the stack at 5000 K, held it at 3200 K for 4.5 ps, cooled it to 1400 K in 9 ps and then to 100 K, and relaxed it. r²SCAN at 500 eV (PAW, Γ point, dipole correction) then relaxed it for up to 12 steps, towards 0.12 eV/Å. Atoms tagged 0 stayed where the potentials put them, and those tagged 2 moved as one body. The undoped stacks' and crystalline oxides' values were calculated beforehand in the DFT code, with the same PAW files. A threshold shift is the vacuum step of a blank, which is the same stack with a layer of HfO₂, less this stack's.", "check_against_measurements": "This method missed its check: for six elements, differences between mean shifts were 0.32 V off, where 0.25 was allowed and predicting no change gives 0.44. That supports a large change's direction, and not its size. The other quantities are unchecked. No measured shift was compared for Ag. No measured shift was compared for Ba.", "limits": "There is no silicon channel, gate metal or fixed charge, and the layer was put at the interface by hand. The potentials have no explicit long-range electrostatics. PET-MAD's energies favour large dipoles more than r²SCAN's do, so it probably exaggerates differences between layers. The slab's free faces can set its gap. The melt's height is fixed by an assumed volume for each oxide, which the added thickness mostly repeats.", "note": "This is one small glass. Its step scatters from glass to glass by 0.6 to 1.2 V, depending on the layer, so only the mean of many is a prediction. A state's shares are as the DFT code divides it among the atoms, and another division would give other shares.", "zero_of_the_shifts": "The blank only adds HfO₂ to HfO₂, which should shift nothing, yet its vacuum step lies 0.26 ± 0.05 V from that of the stack with no layer, for an unknown cause. So the zero of these shifts is unsure by about that much, and those from the blank were mostly more negative than the measured ones.", "threshold_shift_of_all_cells_V": {"mean": -1.157, "standard_error": 0.089, "cells": 121, "mean_from_the_stack_with_no_layer": -0.899}, "r2SCAN": {"vacuum_step_hafnia_less_silica_eV": -0.303, "slab_gap_eV": 3.014, "highest_filled_state_shares": {"Si": 0.0, "O": 0.47, "Hf": 0.02, "Ag": 0.5, "Ba": 0.01}, "lowest_empty_state_shares": {"Si": 0.07, "O": 0.51, "Hf": 0.04, "Ag": 0.33, "Ba": 0.05}, "threshold_shift_V": -1.093, "largest_force_left_eV_per_angstrom": 0.085, "dopants": {"Ag": {"effective_coordination_number": 3.12, "oxygen_bond_angstrom": 2.258, "share_of_its_oxygens_on_Si": 0.58, "share_of_its_oxygens_on_Hf": 0.67}, "Ba": {"effective_coordination_number": 5.6, "oxygen_bond_angstrom": 2.741, "share_of_its_oxygens_on_Si": 0.74, "share_of_its_oxygens_on_Hf": 0.57}}, "Si_O_Si_bridges": 41, "oxygens_on_one_Si": 14, "O_O_bonds": 0}, "structure_from_the_learned_potentials": {"cell_angstrom": [10.5, 10.5, 29.0], "elements": "Si O O Si O O O O O O O O O O Si O O O O Si O Si O Si O O O Si O O Si O Si Si O O O O O Si O O Si Si Si Si Si O O O O O O Si Si O O O Si Si Si Si O O O O O O Si Si O O O O Hf O O Hf Hf O O Hf O O O O O Hf Hf O O Hf Hf O O Hf O O O O O Hf O O O Hf Hf Hf O O Hf O O O Hf O O O O O O O O Hf O Hf Hf Hf Hf O O O O O O O O Hf Hf Hf Hf O O O Ag Ag Ba Ba O Ag Ag O O Ba O O O Ba", "tags": "10011111001101001000000010101101100110010001010000011001001111001111100122122122222111111222112121112121222112121222112211221121211122121222111111111111111111", "positions_angstrom": [[5.681, 5.603, 9.992], [6.033, 1.217, 6.403], [3.886, 8.082, 8.719], [2.822, 6.488, 11.063], [1.351, 0.671, 12.134], [10.032, 5.0, 12.594], [0.007, 0.738, 9.676], [6.507, 4.224, 10.54], [4.447, 2.524, 8.129], [1.002, 2.716, 5.366], [1.884, 5.224, 11.578], [6.367, 1.692, 9.964], [8.086, 0.843, 8.088], [1.892, 7.445, 10.013], [3.244, 1.565, 8.659], [6.092, 9.52, 7.935], [3.185, 7.374, 12.34], [9.304, 9.105, 8.137], [6.905, 5.936, 6.131], [1.547, 9.244, 5.97], [5.449, 5.414, 8.382], [9.769, 4.477, 8.598], [0.288, 3.91, 7.498], [2.596, 6.413, 6.093], [6.588, 0.27, 12.235], [10.462, 9.365, 5.69], [8.375, 10.1, 10.424], [6.982, 0.121, 7.105], [3.589, 6.782, 19.793], [4.094, 5.573, 10.56], [2.14, 1.703, 5.981], [8.251, 2.128, 11.512], [6.416, 7.852, 16.145], [4.805, 9.402, 8.906], [7.857, 9.764, 6.037], [8.677, 3.341, 9.232], [8.941, 5.218, 14.859], [8.753, 5.523, 7.908], [1.642, 5.239, 5.495], [1.049, 1.488, 10.756], [5.622, 3.816, 6.23], [9.032, 7.354, 6.074], [8.516, 5.862, 6.344], [8.152, 0.455, 11.784], [4.952, 2.414, 6.579], [1.784, 0.645, 13.806], [9.152, 8.893, 6.502], [4.192, 6.049, 6.073], [2.104, 0.169, 5.429], [2.278, 7.878, 5.388], [9.487, 4.816, 5.483], [2.483, 1.8, 10.054], [1.094, 5.054, 14.794], [5.515, 5.344, 6.746], [2.284, 7.912, 8.47], [5.118, 9.852, 10.458], [2.138, 6.531, 7.648], [2.01, 1.713, 7.617], [9.142, 10.481, 9.048], [10.289, 5.745, 14.083], [0.434, 4.561, 11.327], [7.445, 2.921, 10.231], [3.814, 0.082, 8.497], [1.738, 9.137, 7.573], [10.459, 5.129, 9.892], [9.031, 10.455, 12.989], [6.337, 6.896, 10.592], [0.503, 2.945, 11.248], [5.502, 0.853, 11.107], [0.465, 4.179, 5.908], [3.65, 2.209, 5.631], [4.475, 1.756, 11.866], [7.294, 10.065, 23.568], [2.046, 3.054, 23.585], [10.479, 8.15, 18.371], [2.046, 10.059, 23.573], [4.489, 6.551, 23.634], [2.77, 8.59, 19.681], [5.918, 3.054, 22.094], [9.733, 3.058, 23.631], [7.293, 3.061, 23.561], [0.673, 10.059, 22.101], [9.735, 6.561, 23.625], [3.513, 3.894, 15.847], [7.19, 6.638, 16.943], [6.008, 10.092, 19.977], [7.162, 3.943, 17.318], [6.777, 4.713, 19.33], [0.175, 4.835, 19.022], [2.045, 6.561, 23.584], [4.489, 3.049, 23.629], [0.675, 3.06, 22.11], [3.356, 4.852, 19.538], [0.664, 3.049, 19.964], [10.058, 4.809, 21.816], [5.006, 1.328, 19.453], [2.082, 8.307, 21.622], [8.734, 8.678, 19.117], [6.134, 8.84, 17.457], [5.081, 7.505, 15.324], [7.33, 8.308, 21.616], [1.59, 3.487, 16.198], [10.056, 8.31, 21.81], [8.69, 5.012, 19.046], [2.085, 4.811, 21.628], [8.588, 8.309, 23.198], [3.338, 1.302, 23.207], [6.883, 8.404, 19.316], [6.119, 2.964, 20.023], [7.332, 4.817, 21.612], [1.805, 1.382, 19.43], [4.488, 10.051, 23.632], [0.663, 6.603, 19.934], [9.735, 10.059, 23.624], [8.585, 1.309, 23.195], [7.328, 1.31, 21.61], [10.337, 7.368, 14.014], [10.202, 6.385, 17.503], [10.057, 1.312, 21.811], [4.802, 1.302, 21.81], [3.437, 2.655, 19.683], [6.282, 6.572, 19.948], [4.807, 4.805, 21.819], [3.337, 8.301, 23.207], [10.138, 8.952, 16.617], [8.656, 5.272, 16.833], [8.585, 4.809, 23.199], [9.344, 9.362, 14.839], [5.919, 10.055, 22.099], [5.188, 1.657, 17.52], [8.689, 0.599, 15.617], [5.99, 3.008, 14.791], [2.082, 1.314, 21.622], [4.805, 8.303, 21.816], [1.582, 2.149, 14.469], [7.295, 6.56, 23.578], [1.703, 1.848, 17.5], [0.676, 6.56, 22.107], [5.924, 6.555, 22.104], [3.34, 4.802, 23.212], [5.299, 3.414, 16.61], [4.921, 4.683, 18.336], [0.96, 9.946, 19.876], [2.036, 4.7, 18.095], [10.38, 0.929, 16.914], [1.11, 8.595, 12.328], [3.763, 3.796, 13.123], [8.492, 2.65, 14.194], [3.227, 10.448, 14.039], [6.855, 0.463, 16.684], [4.934, 1.134, 14.438], [7.485, 8.492, 15.047], [3.458, 10.494, 19.41], [2.486, 7.986, 15.375], [10.227, 3.846, 17.086], [0.77, 10.029, 14.401], [2.002, 8.305, 17.946], [5.719, 8.138, 12.698]]}, "structure_after_r2SCAN": {"cell_angstrom": [10.5, 10.5, 29.0], "elements": "Si O O Si O O O O O O O O O O Si O O O O Si O Si O Si O O O Si O O Si O Si Si O O O O O Si O O Si Si Si Si Si O O O O O O Si Si O O O Si Si Si Si O O O O O O Si Si O O O O Hf O O Hf Hf O O Hf O O O O O Hf Hf O O Hf Hf O O Hf O O O O O Hf O O O Hf Hf Hf O O Hf O O O Hf O O O O O O O O Hf O Hf Hf Hf Hf O O O O O O O O Hf Hf Hf Hf O O O Ag Ag Ba Ba O Ag Ag O O Ba O O O Ba", "tags": "10011111001101001000000010101101100110010001010000011001001111001111100122122122222111111222112121112121222112121222112211221121211122121222111111111111111111", "positions_angstrom": [[5.711, 5.618, 9.977], [6.033, 1.217, 6.403], [3.886, 8.082, 8.719], [2.846, 6.523, 11.072], [1.358, 0.644, 12.017], [9.979, 5.061, 12.426], [0.006, 0.765, 9.614], [6.49, 4.22, 10.535], [4.447, 2.524, 8.129], [1.002, 2.716, 5.366], [1.914, 5.238, 11.535], [6.412, 1.684, 9.924], [8.086, 0.843, 8.088], [1.892, 7.47, 10.015], [3.244, 1.565, 8.659], [6.092, 9.52, 7.935], [3.21, 7.409, 12.336], [9.304, 9.105, 8.137], [6.905, 5.936, 6.131], [1.547, 9.244, 5.97], [5.449, 5.414, 8.382], [9.769, 4.477, 8.598], [0.288, 3.91, 7.498], [2.596, 6.413, 6.093], [6.614, 0.286, 12.2], [10.462, 9.365, 5.69], [8.384, 10.115, 10.403], [6.982, 0.121, 7.105], [3.626, 6.695, 19.509], [4.135, 5.627, 10.564], [2.14, 1.703, 5.981], [8.257, 2.164, 11.498], [6.448, 7.851, 15.98], [4.805, 9.402, 8.906], [7.857, 9.764, 6.037], [8.682, 3.358, 9.23], [8.848, 5.386, 14.637], [8.753, 5.523, 7.908], [1.642, 5.239, 5.495], [1.036, 1.519, 10.694], [5.622, 3.816, 6.23], [9.032, 7.354, 6.074], [8.516, 5.862, 6.344], [8.171, 0.499, 11.749], [4.952, 2.414, 6.579], [1.811, 0.649, 13.677], [9.152, 8.893, 6.502], [4.192, 6.049, 6.073], [2.104, 0.169, 5.429], [2.278, 7.878, 5.388], [9.487, 4.816, 5.483], [2.467, 1.873, 10.018], [1.022, 5.122, 14.594], [5.515, 5.344, 6.746], [2.284, 7.912, 8.47], [5.165, 9.822, 10.438], [2.138, 6.531, 7.648], [2.01, 1.713, 7.617], [9.146, 10.489, 9.03], [10.235, 5.825, 13.886], [0.465, 4.585, 11.256], [7.451, 2.934, 10.227], [3.814, 0.082, 8.497], [1.738, 9.137, 7.573], [10.525, 5.161, 9.82], [9.09, 10.503, 12.913], [6.422, 6.901, 10.513], [0.494, 2.968, 11.198], [5.539, 0.83, 11.05], [0.465, 4.179, 5.908], [3.65, 2.209, 5.631], [4.45, 1.705, 11.725], [7.318, 9.994, 23.232], [2.07, 2.983, 23.249], [10.549, 8.15, 18.185], [2.07, 9.988, 23.237], [4.513, 6.48, 23.298], [2.888, 8.532, 19.387], [5.942, 2.984, 21.758], [9.757, 2.987, 23.295], [7.317, 2.991, 23.225], [0.697, 9.989, 21.765], [9.759, 6.49, 23.289], [3.515, 3.937, 15.552], [7.256, 6.8, 17.002], [6.023, 9.997, 19.64], [7.148, 4.017, 16.95], [6.771, 4.679, 19.021], [0.169, 4.777, 18.76], [2.069, 6.49, 23.248], [4.513, 2.978, 23.293], [0.699, 2.99, 21.774], [3.353, 4.775, 19.258], [0.695, 2.977, 19.642], [10.082, 4.738, 21.48], [5.056, 1.256, 19.133], [2.106, 8.236, 21.286], [8.77, 8.71, 18.831], [6.057, 8.941, 17.157], [5.183, 7.33, 15.141], [7.354, 8.238, 21.28], [1.594, 3.537, 15.95], [10.08, 8.24, 21.474], [8.696, 4.927, 18.767], [2.109, 4.741, 21.292], [8.612, 8.239, 22.862], [3.362, 1.231, 22.871], [6.934, 8.32, 18.946], [6.149, 2.906, 19.684], [7.356, 4.746, 21.276], [1.857, 1.325, 19.112], [4.512, 9.981, 23.296], [0.685, 6.534, 19.648], [9.759, 9.989, 23.288], [8.609, 1.238, 22.859], [7.352, 1.239, 21.274], [10.316, 7.441, 13.765], [10.229, 6.38, 17.291], [10.081, 1.242, 21.475], [4.826, 1.232, 21.474], [3.478, 2.593, 19.381], [6.296, 6.519, 19.651], [4.831, 4.735, 21.483], [3.361, 8.23, 22.871], [10.223, 8.895, 16.41], [8.674, 5.346, 16.612], [8.609, 4.738, 22.863], [9.397, 9.322, 14.678], [5.943, 9.984, 21.763], [5.169, 1.662, 17.207], [8.734, 0.544, 15.509], [6.003, 3.069, 14.482], [2.106, 1.243, 21.286], [4.829, 8.232, 21.48], [1.569, 2.169, 14.267], [7.319, 6.49, 23.242], [1.766, 1.87, 17.198], [0.7, 6.489, 21.771], [5.948, 6.485, 21.768], [3.364, 4.732, 22.876], [5.292, 3.429, 16.308], [4.912, 4.643, 18.04], [0.999, 9.859, 19.543], [2.025, 4.661, 17.804], [10.467, 0.875, 16.721], [0.991, 8.67, 12.085], [3.874, 3.796, 12.917], [8.581, 2.679, 14.203], [3.256, 10.472, 13.908], [6.882, 0.557, 16.463], [4.977, 1.125, 14.294], [7.539, 8.434, 14.88], [3.49, 10.46, 19.067], [2.535, 7.97, 15.146], [10.183, 3.845, 16.77], [0.815, 10.027, 14.275], [2.078, 8.218, 17.692], [5.82, 8.112, 12.637]]}, "run_times": ["melt and quench of 2 cells with the learned potential PET-MAD, 64 runs (158 atoms): 1,926 to 5,491 s each on 4 vCPUs (AMD EPYC, Intel Xeon).", "r²SCAN relaxation, 122 runs (158 atoms): 113 to 1,238 s each on 16 vCPUs (AMD EPYC, Intel Xeon).", "HSE06 single point, 3 runs (158 atoms): 436 to 869 s each on 16 vCPUs (AMD EPYC, Intel Xeon)."]}